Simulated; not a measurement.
{"formula": "Sc3Co8Cu", "space_group": "R3m", "property": "magnetocrystalline anisotropy and orbital moments", "method": {"name": "r²SCAN with spin–orbit coupling, in the projected form, by second variation, summed by tetrahedra, without the spins' canting", "program": "dft", "known_error": "On 20 ferromagnetic metals in our tests, given their measured structures and orders, it had the measured easy direction for 16 and the anisotropy constant within a factor of two for 10, but another order can reverse its sign. r²SCAN has no unique form for spins that can tilt. On 60 random magnets with small cells, in the DFT code but with smearing, older PAW data and coarser k-meshes, the spin–orbit part in its multicollinear form, which we trust less, differed from the projected form's by a median of 21%, and had the other sign for 6."}, "notes": ["The anisotropy field is 2K/M, the magnetic hardness is √(K/μ₀M²), and the bound on the energy product is for a coercivity as large as that field.", "The anisotropy is for 0 K, and includes the dipolar energy. We haven't tested the orbital moments against measurements.", "An element's sites are numbered as they come in the structure.", "The remaining notes are on the crystal's structure and ground state.", "r²SCAN puts the magnetic metals Cr, Fe and Co too low in energy beside many of their compounds, so one that has been made can seem unstable, most of all where that element is among its competing phases.", "r²SCAN can give a metal moments that are too large, or that the real one lacks, and can choose the wrong order."], "structure": {"cell": {"a": 4.834, "c": 23.534}, "sites": [["Sc", "3a", 0, 0, 0], ["Sc", "3a", 0, 0, 0.1296], ["Sc", "3a", 0, 0, 0.5117], ["Co", "3a", 0, 0, 0.3163], ["Co", "3a", 0, 0, 0.8171], ["Co", "9b", 0.1673, 0.8327, 0.399], ["Co", "9b", 0.165, 0.835, 0.9015], ["Cu", "3a", 0, 0, 0.6325]], "relaxed_in": "r²SCAN", "starting_structure": "a calculated one from the Alexandria database"}, "values": {"anisotropy_constant_MJ_per_m3": 0.99, "anisotropy_energy_meV_per_magnetic_atom": 0.12, "easy_axis": "c", "direction_is_clear_of_the_k_point_error": true, "anisotropy_field_T": 3.2, "magnetic_hardness_parameter": 1.43, "bound_on_the_energy_product_kJ_per_m3": 121, "spin_magnetisation_T": 0.78, "orbital_moments_μB": {"spins along c": {"Sc1": -0.016, "Sc2": -0.015, "Sc3": -0.02, "Co1": 0.091, "Co2": 0.09, "Co3": 0.081, "Co4": 0.086}, "spins along a": {"Sc1": -0.014, "Sc2": -0.014, "Sc3": -0.017, "Co1": 0.076, "Co2": 0.079, "Co3": 0.082, "Co4": 0.08}}}, "ground_state": {"method": "r²SCAN", "program": "dft", "energy_above_hull_meV_per_atom": 27, "magnetic_order": "ferromagnetic"}, "notes_on_the_results": {"notes": ["Spin–orbit coupling is added to the collinear state by second variation. In r²SCAN the spin moments within atomic spheres are Sc1 −0.37, Sc2 −0.44, Sc3 −0.37, Co1 1.81, Co2 1.69, Co3 1.74, Co4 1.68 μB. The magnetic atoms are taken to be those of Co1, Co2, Co3 and Co4.", "The easy axis is c. Spins at right angles to it, along a, cost 0.122 meV per magnetic atom more, so K = 0.99 MJ/m³, to within about 0.12 from the k-points and how they are summed.", "In meV per magnetic atom, the energy along a less that along c is made of +0.092 from spin–orbit coupling in second variation with smearing, +0.030 from removing the smearing and +0.001 from the dipolar fields between the atoms (without a sample's shape). Half the change in each element's spin–orbit energy is Sc +0.003, Co +0.087, Cu +0.000. That splits what two elements cause together equally between them, and would add up to the first part if second order were exact.", "Orbital moments are means over a site's atoms, projected on orthogonalised (Löwdin) atomic orbitals, in second variation, and positive where parallel to the atom's spin.", "The dipolar part is summed over the spin density of the run without spin–orbit coupling. It leaves out each atom's field on itself, taking an atom to be all the points that lie nearest to it.", "In its projected form, r²SCAN sees the spin density only along the direction that is being tested, so a tilt of the spins away from that direction has no exchange field. Symmetry lets the spins cant when they lie along some of these directions. The projected form leaves out the energy of that canting, which can exceed the whole anisotropy, and reverse its sign.", "The finest k-mesh has 6,912 points. The directions' energies are summed on it by tetrahedra, which have no smearing but converge more slowly with the k-mesh. The density, the spin and orbital moments and the elements' shares have a Gaussian smearing of 0.1 eV. The PAW data and the cutoff, of 561 eV, are the defaults of the DFT code."]}, "run_times": {"this_property": ["r²SCAN single point (12 atoms, 256 k-points, spin-polarised): 27 s on 8 vCPUs (Intel Xeon).", "NumPy and SciPy, dipolar sum over the spin density: 6 s on 8 vCPUs (Intel Xeon).", "r²SCAN single point with force-theorem magnetic anisotropy, continued from the converged state, 2 runs (12 atoms, 256 k-points, spin-polarised): 5.1 min (2,048-point k-mesh for the non-self-consistent bands) and 13 min (6,912-point k-mesh for the non-self-consistent bands) on 8 vCPUs (Intel Xeon).", "Together these used 2.5 vCPU-hours."]}}